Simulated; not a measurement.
{"formula": "ZnSe2O5", "space_group": "Pbcn", "property": "point defect", "of": {"defect": "F on O's site", "site": ["O", "4c", 0, 0.4309, 0.25]}, "method": {"name": "r²SCAN supercell at one k-point, searched from several starting structures in PBEsol, corrected for its size, and set against HSE06's band edges", "program": "VASP 6.6.1, with our DFT code for the band edges and the permittivity, and pydefect 0.10.1 for the correction"}, "notes": ["The remaining notes are on the crystal's structure and ground state.", "The gap in r²SCAN is typically 20 to 30% too narrow, by our tests."], "caution": "Some of these results are doubtful; see the notes after them.", "structure": {"cell": {"a": 6.801, "b": 10.436, "c": 6.055}, "sites": [["Zn", "4c", 0, 0.0597, 0.25], ["Se", "8d", 0.1319, 0.3453, 0.0296], ["O", "4c", 0, 0.4309, 0.25], ["O", "8d", 0.1579, 0.0668, 0.5448], ["O", "8d", 0.1951, 0.2097, 0.1569]], "relaxed_in": "r²SCAN", "starting_structure": "a calculated one from the Materials Project"}, "values": {"host_band_gap_eV": 4.41, "stable_charges": [1, 0, -1], "transition_levels": [{"charges": "+1/0", "above_valence_band_eV": 2.47, "below_conduction_band_eV": 1.94}, {"charges": "0/-1", "above_valence_band_eV": 2.56, "below_conduction_band_eV": 1.85}], "formation_energy_with_fermi_level_at_valence_band_top_eV": {"+1": -0.93, "0": 1.53, "-1": 4.09}, "formation_energy_with_fermi_level_in_mid_gap_eV": 1.27, "growth_for_these_energies": {"chemical_potentials_from_elements_at_0_K_eV": {"F": -2.63, "O": -1.08}, "in_equilibrium_with": ["elemental Se", "solid ZnSeO₃ from the Materials Project", "solid Zn₂(SeO₃)F₂"]}, "unpaired_electrons": {"+1": 0, "0": 1, "-1": 0}, "capture_of_a_carrier": {"charge_before": 0, "captures": "hole", "zero_phonon_line_eV": 2.47, "relaxation_energy_eV": 1.41, "mean_phonon_energy_meV": 48, "huang_rhys_factor": 29.3, "classical_barrier_to_nonradiative_capture_eV": 0.2, "emission_peak_if_radiative_eV": 1.06, "emission_width_at_300_K_eV": 0.72}}, "ground_state": {"method": "r²SCAN", "program": "our DFT code", "energy_above_hull_meV_per_atom": 0, "magnetic_order": "none"}, "notes_on_the_results": {"notes": ["Charges from +1 to −1 were calculated, in a supercell of 128 atoms whose images lie 12.5 Å apart. There, at one mean-value k-point, away from Γ, VASP relaxed 13 defect structures with PBEsol, and then, with r²SCAN, the best at each charge that the defect held. A relaxation stops, often at its first step in the second functional, once it is predicted to gain under 4 meV more in the first or 8 meV in the second, and that gain is counted. One that runs out of steps may have up to 50 meV left. The size correction (after Kumagai and Oba) uses a static permittivity of 9.5 to 15.0 by axis. Of three sites it is on the one that is lowest at a charge of +1, by 0.01 and 0.19 eV in PBEsol. Its other charges were started only there, and on another site its levels may differ.", "Aligned by the mean electrostatic potential, HSE06's valence-band top lies 0.54 eV below r²SCAN's, and its conduction-band bottom 0.36 eV above r²SCAN's, whose gap is 3.50 eV with the supercell's settings. Unless it is said below, a deep level stays put while those edges move, so its depth changes by that edge's shift.", "At a charge of +1, it has 2 Se at 1.98 to 2.28 Å, where O had 2 Se at 1.84 Å. At a charge of 0, with one unpaired electron and 57% of the atoms' spin on one Se, it has 1 Se at 1.85 Å, where O had 2 Se at 1.84 Å (of which 1 Se is now 2.65 Å away), and lies 0.6 Å off the site. At a charge of −1, it has 1 Se at 1.80 Å, where O had 2 Se at 1.84 Å (of which 1 Se is now 2.95 Å away), and lies 0.4 Å off the site, and one Se atom has moved 1.0 Å away from the defect's site.", "By these energies the crystal can't form from O₂ at 1000 K and 1 bar (−1.10 eV for O), so the growth that needs the least of that gas is taken, whether or not it is the best.", "At a charge of 0 the defect can capture a hole from the valence-band top, which frees 2.47 eV. The atoms then move, by 5.1 amu^½ Å in mass-weighted distance, and give 1.41 eV to phonons, so the emission peaks at 1.06 eV. Of that relaxation, 0.27 eV is the correction for the cell's size, mostly for the ions' polarisation beyond it. The motion and its forces are only those within the cell. By the forces that set off that motion, the phonons' mean energy is 48 meV, and so the Huang–Rhys factor is 29. That makes the band 0.61 eV wide at half its height in the cold, and 0.72 eV at 300 K. The two states' parabolas cross 0.20 eV up, which is the classical barrier to capture without light. Any error in HSE06's gap passes into these energies. Stiff modes rule the phonons' mean energy, so the Huang–Rhys factor is a lower bound. In our tests in GaN, this method's emission peaks were 0.15 to 0.9 eV too low.", "With the Fermi level less than 0.93 eV above the valence-band top, or less than 0.31 eV below the conduction-band bottom, its energy is below zero, so it would form until it had pushed the Fermi level back.", "The charge 0 is stable by only 0.05 eV, which is within this method's error, so it may not be stable at all. Only the nearest neighbours are listed, so longer bonds may be left out. HSE06 often makes so wide a gap too narrow, by a few tenths of an eV or, in the widest, by over 2 eV, so levels may lie further from one edge or both than is given, and one just inside the true gap may be missed. The edges' error also passes into the formation energies of charged states, and of those with a shallow or localised carrier."], "on_the_method": {"known_error": "Twenty donors' levels were 0.15 eV from measured ones on average, but the seven deeper than 0.1 eV were 0.4 off and the worst 1.4; formation energies were 0.5 eV off for Schottky and Frenkel pairs, nearly all in halides, and a like calculation of neutral oxygen vacancies was 0.8 eV off."}}, "run_times": {"this_property": ["Our DFT code, r²SCAN single point (32 atoms, 24 k-points): 18 s on 4 vCPUs (AMD EPYC).", "Our DFT code, HSE06 single point with band energies (32 atoms, 18 k-points, bands at 1 k-point): 2.3 min on 16 vCPUs (AMD EPYC).", "Our DFT code, r²SCAN single point with band energies (32 atoms, 75 k-points, bands at 4 k-points): 12 s on 16 vCPUs (AMD EPYC).", "Our DFT code, r²SCAN DFPT Γ-point phonons, permittivity and Born charges with their ground state (32 atoms, 24 k-points, further k-points of its own for the field's response): 1.7 min on 16 vCPUs (AMD EPYC).", "pydefect, finite-size charge corrections, 14 runs: 2 to 3 s each on 4 vCPUs, summing to 34 s.", "Its runs, timed or not, include those on the perfect crystal, and any on an element, but not those behind its hull of competing phases."]}}